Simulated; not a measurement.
{"formula": "FeNb3Se6", "space_group": "P6_322", "property": "band gap", "method": {"name": "HSE06, without phonons or spin–orbit coupling", "program": "dft", "known_error": "In our tests HSE06 left no gap in two magnets that are measured to have one of about 1 eV or more."}, "notes": ["The calculation keeps the crystal's symmetry, so it could miss a gap that needs orbitals or charges to order, or atoms to pair.", "The remaining notes are on the crystal's structure and ground state.", "Without a U, r²SCAN can turn an insulating sulfide or selenide with moments into a metal, as r²SCAN did GaV₄S₈ in our tests, though most such metals had no gap in HSE06 either.", "r²SCAN can give a metal moments that are too large, or that the real one lacks, and can choose the wrong order.", "r²SCAN puts the magnetic metals Cr, Fe and Co too low in energy beside many of their compounds, so this crystal's energy above the hull may be too high."], "caution": "The crystal's structure or ground state is in some doubt; see the notes after the results.", "values": {"band_gap_eV": 0.0}, "structure": {"cell": {"a": 6.053, "c": 12.846}, "sites": [["Fe", "2c", "1/3", "2/3", 0.25], ["Nb", "2a", 0, 0, 0], ["Nb", "4f", "1/3", "2/3", 0.0002], ["Se", "12i", 0.0036, 0.3334, 0.8709]], "relaxed_in": "r²SCAN", "starting_structure": "a calculated one from the Materials Project"}, "ground_state": {"method": "r²SCAN", "program": "dft", "energy_above_hull_meV_per_atom": 5, "band_gap_eV": 0.0, "magnetic_order": "antiferromagnetic"}, "notes_on_the_results": {"notes": ["The remaining notes are on the crystal's structure and ground state.", "In its magnetic order, a distortion shifts atoms by up to 0.02 Å, which is averaged out in the structure that is given."]}, "run_times": {"this_property": ["HSE06 single point with band energies, 2 runs (40 atoms, 4 k-points, bands at 12 k-points, spin-polarised): 13 to 17 min each on 32 vCPUs (Intel Xeon).", "PBEsol+U single point, 5 runs (40 atoms, 4 k-points, spin-polarised): 30 to 50 s each on 4 vCPUs (Intel Xeon), summing to 3.1 min.", "PBEsol+U search for the lowest filling of the orbitals (40 atoms, 4 k-points, spin-polarised, light settings): 13 min on 16 vCPUs (AMD EPYC).", "Together these used 19 vCPU-hours."]}}